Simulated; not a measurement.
{"formula": "SnTaNbO6", "space_group": "Cm", "property": "band gap", "method": {"name": "HSE06, without phonons or spin–orbit coupling, but for the values that name the coupling", "program": "dft", "known_error": "In our tests on 25 oxides of early transition metals to which it gave 2 to 4 eV, HSE06 missed the measured gap, mostly an edge of absorption, by 0.4 eV on average, and was usually too wide."}, "notes": ["HSE06's band edges were sought on its k-mesh, at points where the ground state's bands lie at or near their edges, and where its own levels pointed to a narrower gap. So a place that symmetry doesn't fix is usually taken from those bands, and is only rough.", "The change that spin–orbit coupling makes to the gap is from HSE06 made self-consistent with it.", "Coordinates of k are in the reciprocal axes of the conventional cell."], "values": {"band_gap_eV": 3.11, "gap_type": "indirect", "valence_top_at": "near k = (0, 0.41, 0.5)", "conduction_bottom_at": "zone-boundary point k = (1, 0, −0.5)", "least_direct_gap_eV": 3.61, "least_direct_gap_at": "near k = (0, 0.41, 0.5)", "band_gap_with_spin_orbit_eV": 3.1, "least_direct_gap_with_spin_orbit_eV": 3.59}, "structure": {"cell": {"a": 9.937, "b": 3.839, "c": 7.643, "beta": 113.42}, "sites": [["Sn", "2a", 0, 0, 0], ["Ta", "2a", 0.1856, 0, 0.6486], ["Nb", "2a", 0.8271, 0, 0.4028], ["O", "2a", 0.0358, 0, 0.7371], ["O", "2a", 0.3076, 0, 0.4664], ["O", "2a", 0.3534, 0, 0.8748], ["O", "2a", 0.7009, 0, 0.1607], ["O", "2a", 0.7088, 0, 0.5972], ["O", "2a", 1.0049, 0, 0.3827]], "relaxed_in": "r²SCAN", "starting_structure": "a calculated one, made by putting other elements into a structure from the Materials Project or the Crystallography Open Database and relaxing it with the learned potential PET-OMat"}, "ground_state": {"method": "r²SCAN", "program": "dft", "energy_above_hull_meV_per_atom": 86, "band_gap_eV": 2.4, "band_gap_with_spin_orbit_eV": 2.38, "magnetic_order": "none"}, "run_times": {"this_property": ["HSE06 single point with band energies, 2 runs (9 atoms): 7 s (30 k-points, bands at 1 k-point) and 17 s (81 k-points, bands at 10 k-points) on 16 vCPUs (AMD EPYC).", "HSE06+SOC single point with band energies (9 atoms, 30 k-points, bands at 1 k-point): 37 s on 16 vCPUs (AMD EPYC).", "Together these used 16 vCPU-minutes."]}}